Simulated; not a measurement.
{"formula": "PrCuO2", "space_group": "R-3m", "property": "band gap", "method": {"name": "HSE06, without phonons or spin–orbit coupling", "program": "our DFT code", "known_error": "In our tests on 80 compounds of Cu or Ag, HSE06 missed the measured gap by 0.35 eV on average, and was usually too narrow."}, "notes": ["HSE06's band edges were sought on its k-mesh, at points where the ground state's bands lie at or near their edges, and where its own levels pointed to a narrower gap. So a place that symmetry doesn't fix is usually taken from those bands, and is only rough.", "Real 4f levels can lie within the gap, and absorb light below it.", "Coordinates of k are in the reciprocal axes of the conventional cell.", "The remaining notes are on the crystal's structure and ground state.", "Pr is calculated as trivalent, with its 4f electrons held in the core, so their moment and levels are left out. Its PAW file is pslibrary's, regenerated with an added f projector that was set by agreement with VASP."], "values": {"band_gap_eV": 3.72, "gap_type": "indirect", "valence_top_at": "near k = (0.32, 0.33, 0.6)", "conduction_bottom_at": "zone-boundary point k = (0.5, 0, 0.5)", "least_direct_gap_eV": 3.81, "least_direct_gap_at": "zone-boundary point k = (0.5, 0, 0.5)"}, "structure": {"cell": {"a": 3.796, "c": 17.014}, "sites": [["Pr", "3a", 0, 0, 0], ["Cu", "3b", 0, 0, 0.5], ["O", "6c", 0, 0, 0.3944]], "relaxed_in": "r²SCAN", "starting_structure": "a measured one from the Crystallography Open Database"}, "ground_state": {"method": "r²SCAN", "program": "our DFT code", "energy_above_hull_meV_per_atom": 35, "band_gap_eV": 2.58, "magnetic_order_without_4f_moments": "none"}, "notes_on_the_results": {"notes": ["The remaining notes are on the crystal's structure and ground state.", "r²SCAN binds monovalent Cu in oxides too weakly against divalent Cu and the metal, by about 0.1 eV for each Cu atom in our test against measurement. So it makes Cu₂O unstable against CuO and Cu, though the real one is stable. Pr's filled 4f level can really lie above the anions' bands, and narrow the gap greatly. Pr₂O₃'s measured optical gap is 3.9 eV (quoted by Boust et al., arXiv:2110.00400), while in our test HSE06 gave 5.3 with Pr's 4f shell frozen."]}, "run_times": {"this_property": ["Our DFT code, HSE06 single point with band energies, 2 runs (4 atoms, 196 k-points): 24 s (bands at 1 k-point) and 33 s (bands at 3 k-points) on 16 vCPUs (AMD EPYC)."]}}